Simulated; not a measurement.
{"formula": "FeSc2SnO6", "space_group": "P1", "property": "magnetic ground state among collinear orders", "method": {"name": "r²SCAN+U (U = 2.5 eV on Fe)", "program": "dft", "known_error": "On oxides and halides with a U in our tests, it told rightly whether a magnet has a net moment or is an antiferromagnet in 158 of 184, missed measured ordered moments by 0.3 μB on average, and gave an order to 10 of 11 that really have none. Its competing phases and elements may have used one too. Put on one zero, their energies agreed within 0.13 meV per atom in nine of ten, but about one magnetic run in fifty ended in another state."}, "notes": ["The moments are spins alone, and a site's is that within a sphere whose radius is about 0.4 of its atom's shortest bond.", "A label such as O4 counts that element's sites, in the structure's order.", "The values with spin–orbit coupling rest on a further run, with no atom moved and the spins started along c. All the others leave it out.", "In our tests on oxides, the gap in r²SCAN with a U missed measured ones by 0.5 eV on average, and was about as often too wide as too narrow."], "caution": "Some of these results are doubtful; see the notes after them.", "values": {"magnetic_order": "antiferromagnetic", "kind_of_order_is_decided_in_this_method": true, "net_moment_μB_per_formula_unit": 0.0, "site_moments_μB": {"Fe": [3.42, -3.42], "O4": [0.04, -0.04]}, "with_spin_orbit": {"sizes_of_spin_moments_μB": {"Fe": 3.42}}, "without_it_on_the_same_k_points": {"sizes_of_spin_moments_μB": {"Fe": 3.42}}, "list_of_orders": [{"order": "the ground state's order (spins opposed in none of the Fe–Fe pairs at 5.30 Å, none at 5.33 Å, all at 5.65 Å and all at 5.72 Å)", "energy_meV_per_magnetic_atom": -0.7}, {"order": "spins opposed in none of the Fe–Fe pairs at 5.30 Å, all at 5.33 Å, half at 5.65 Å and all at 5.72 Å", "energy_meV_per_magnetic_atom": -0.4}, {"order": "spins opposed in all of the Fe–Fe pairs at 5.30 Å, all at 5.33 Å, all at 5.65 Å and none at 5.72 Å", "energy_meV_per_magnetic_atom": -0.3}, {"order": "spins opposed in all of the Fe–Fe pairs at 5.30 Å, none at 5.33 Å, half at 5.65 Å and none at 5.72 Å", "energy_meV_per_magnetic_atom": 0.0}, {"order": "parallel spins", "energy_meV_per_magnetic_atom": 0}]}, "structure": {"cell": {"a": 5.304, "b": 5.328, "c": 5.647, "alpha": 117.23, "beta": 90.97, "gamma": 119.58}, "sites": [["Fe", "1a", 0, 0, 0], ["Sc", "1a", 0.2157, 0.4295, 0.6376], ["Sc", "1a", 0.7182, 0.4359, 0.1409], ["Sn", "1a", 0.5092, 0.0151, 0.5178], ["O", "1a", 0.1214, 0.5377, 0.3304], ["O", "1a", 0.322, 0.2213, 0.817], ["O", "1a", 0.4091, 0.2099, 0.3197], ["O", "1a", 0.6083, 0.9163, 0.8233], ["O", "1a", 0.8006, 0.9155, 0.331], ["O", "1a", 0.9067, 0.5001, 0.8161]], "relaxed_in": "r²SCAN+U (U = 2.5 eV on Fe)", "starting_structure": "a calculated one from the Alexandria database"}, "ground_state": {"method": "r²SCAN+U", "program": "dft", "energy_above_hull_meV_per_atom": 44}, "notes_on_the_results": {"notes": ["By their coarse meshes of k-points, the list's energies can be several meV off.", "The lowest orders that were compared lie within 1 meV per magnetic atom of each other, so in this method the crystal would order only below about 10 K, if at all, unless other pairs of spins couple more strongly.", "The lowest calculated mixture of competing phases rests on the fitted energy of Fe, with which that metal's compounds are usually off by 0.1 eV for each of its atoms, and seldom by over 0.3. Alloys and other metal-rich compounds of Fe are left out in r²SCAN+U, and one of them might lower the mixture.", "Spins are parallel out to 5.35 Å, and opposed in all of the Fe–Fe pairs at 5.65 Å and in all at 5.72 Å. The spins form alternating (001) layers, 4.8 Å apart.", "This is the lowest state found from nine collinear starts. The list's distances and energies, per Fe, are from rougher runs with fewer k-points, on the structure relaxed from parallel spins. With the full k-points, and relaxed only where that promised a gain, this state lies 0.7 meV per Fe below parallel spins. Relaxing this order promised next to no gain, so its structure is the one to which the parallel start relaxed. The list leaves out further states, from +0.1 up.", "The electrons with a U may settle in several states, and this is the lowest that a search found in this cell."]}}